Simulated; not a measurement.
{"fragment": "SiCH3", "formula": "SiCH3", "face": "hexagonal MoSi₂(10-11)", "about": "Part of a network of reactions for the thermal atomic layer deposition of MoSi2 on itself. The slab was cut from the crystal at rev-vdW-DF2's lattice (a = 4.612, c = 6.600 Å), and is 6.8 Å thick, with its lowest 45% of atoms held and Si outermost. In rev-vdW-DF2 it had the lowest surface energy, by only 0.7%, of 24 endings of 6 low-index faces that aren't polar, each in its smallest cell, at chemical potentials midway between those of the film's equilibria with its two neighbouring solids. In rev-vdW-DF2's tests of this slab with Cl, CO and an adatom, a finer k-mesh than the energies' moved an energy of adsorption by up to 0.02 eV (1.5%), a wider cell (where the site was the same) by 0.02 eV (1.3%), and more held layers by 0.03 eV (2.0%), where the percentages are of those energies' mean size. The solid MoSi2 of a cycle's reactions is the usual form, against which this one's static energy is +0.028 eV an atom in rev-vdW-DF2. The film is taken to be this form of the crystal, though it may grow in another, or be amorphous.", "method": "Plane-wave PAW DFT. rev-vdW-DF2 made the structures and vibrations, from starts that learned potentials proposed, and r²SCAN+rVV10, optB88-vdW and RPBE are single points on those structures. optB88-vdW is close kin to rev-vdW-DF2, so their agreement shows little, and RPBE has no dispersion, so it binds large fragments too weakly. A star marks what is adsorbed. Each fragment is alone in its cell on a clean face, where a film that grows is crowded and rough. Energies are electronic, with no zero-point energy unless they say so. The slab is Mo18Si42, with its lowest 27 atoms held, in a cell of 1.07 nm² by 22.5 Å, with a dipole correction. Its k-mesh is 2×2 shifted for structures and 3×3 for energies, which are extrapolated from a Gaussian smearing of 0.2 eV. Each energy had a search for lower electronic states. rev-vdW-DF2's also tested for a magnet, and the other methods have spin only where it found one. Free molecules and solids were relaxed in rev-vdW-DF2 too, in cells and meshes of their own, and each method has one cutoff for them and the slab. Atoms count as bonded within 1.22 times the sum of their covalent radii plus 0.1 Å, and hollows of different stacking aren't told apart. Wavenumbers are with the slab held still, so by the reduced mass the stretch of a bond to one of its atoms is too low, by up to about half where that atom is much the lighter.", "search": "The learned potential PET-MAD relaxed 40 starts, which were made by docking it at random sites. It then tried 16 changes to the lowest. Another learned potential relaxed 96 more starts. DFT relaxed 3 of the proposed structures.", "known_errors": ["Against 9 binding energies of H, O and small molecules on Ru, Rh and Ir, derived from measurements, the mean absolute error was 0.33 eV (29% of the mean size) in rev-vdW-DF2, 0.49 (43%) in r²SCAN+rVV10, 0.33 (29%) in optB88-vdW and 0.29 (25%) in RPBE. In rev-vdW-DF2, all of them were too strong. RPBE's error is mostly that of NH₃ and two alkanes, which it binds too weakly or not at all. In rev-vdW-DF2, 7 differences between them of over 0.2 eV (0.61 on average) were 25% off, and 100% had the right sign. So rev-vdW-DF2 missed our pass mark (0.2 eV and 25%, with differences under 50% off and 85% right in sign). Trends between faces are barely tested. No measured case had a halogen, a precursor or a large ligand, or was on Mo or a compound.", "A random 75 early fragments were searched again, about three times as hard and from another seed. In rev-vdW-DF2 that found a state over 0.1 eV lower (3% of a mean formation energy) in 6 of them, by at most 0.8 eV. The larger ones among them had had about 50 to 65 starts on PET-MAD, where later ones have 112."], "formation_energy_eV": {"reaction": "CH4(g) + SiH4(g) → SiCH3* + 2.5 H2(g)", "rev-vdW-DF2": -0.75, "r²SCAN+rVV10": -0.76, "optB88-vdW": -0.58, "RPBE": -0.22, "range": "0.54 eV, 94% of their mean size (0.18 eV without RPBE)", "signs": "agree"}, "in_rev-vdW-DF2": {"bonded": "Si to 2 Mo and 3 Si", "bonds_to_the_slab_Å": {"Si5–Si(s)": [2.48, 2.57, 2.88], "Si5–Mo(s)": [2.59, 2.6]}, "own_bonds_Å": {"C1–H2": 1.1, "C1–H3": 1.1, "C1–H4": 1.1, "C1–Si5": 1.89}, "bader_charge_e": 0.09, "bader_charges_e": {"C1": -0.71, "H2": 0.03, "H3": 0.03, "H4": 0.03, "Si5": 0.71}, "work_function_eV": {"clean": 5.07, "with_it": 4.67}, "d_band_centre_of_the_bonded_atoms_when_clean_eV": -0.19, "largest_move_of_a_slab_atom_Å": 0.21, "wavenumbers_cm-1": "86 107 127 161 211 231 679 736 754 1216 1386 1395 2942 3027 3029", "poses_and_their_eV_above_it_on_the_structures_mesh": [["Si to 2 Mo and 3 Si", 0.0], ["Si to 1 Mo and 4 Si", 0.1], ["Si to 2 Mo and 2 Si", 0.1]], "structure_Å": "C1 0.00 0.00 2.30; H2 0.68 0.82 2.57; H3 -0.92 0.10 2.89; H4 0.47 -0.96 2.53; Si5 -0.44 0.08 0.46; Mo(s) 0.78 -0.70 -1.68; Mo(s) -0.61 2.09 -1.17; Si(s) 1.84 1.50 -0.57; Si(s) -1.36 -2.00 -0.53; Si(s) -2.88 0.72 0.00"}, "run_times": ["a search for a fragment's poses with the learned potential PET-MAD (65 atoms): 156 s on 16 vCPUs (Intel Xeon).", "relaxations with a learned potential, and not DFT (65 atoms): 15 s on one shared H100.", "rev-vdW-DF2 relaxation of a slab, 4 runs (60 to 65 atoms): 35 to 67 s each on 16 vCPUs (AMD EPYC, Intel Xeon).", "rev-vdW-DF2 single point on a slab, with a search for lower electronic states, 3 runs (60 to 65 atoms): 17 to 202 s each on 16 vCPUs (AMD EPYC).", "r²SCAN+rVV10 single point on a slab, with a search for lower electronic states, 2 runs (60 to 65 atoms): 61 to 137 s each on 16 vCPUs (AMD EPYC, Intel Xeon).", "optB88-vdW single point on a slab, with a search for lower electronic states, 2 runs (60 to 65 atoms): 25 to 101 s each on 16 vCPUs (AMD EPYC, Intel Xeon).", "RPBE single point on a slab, with a search for lower electronic states, 2 runs (60 to 65 atoms): 23 to 34 s each on 16 vCPUs (AMD EPYC, Intel Xeon).", "rev-vdW-DF2 force constants of an adsorbate by finite differences in the DFT code (65 atoms): 310 s on 16 vCPUs (AMD EPYC)."]}